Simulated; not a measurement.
{"formula": "Zr2FeP2", "space_group": "C2/m", "property": "magnetic ground state among collinear orders", "method": {"name": "r²SCAN", "program": "dft", "known_error": "On metals of V to Ni other than oxides and halides in our tests, it told rightly whether a magnet has a net moment or is an antiferromagnet in 82 of 96, made strong magnets' net moments 14% too large on average, and gave moments to 13 of 22 that have no magnetic order. Its competing phases and elements may have used any of our builds. Put on one zero, their energies agreed within 0.13 meV per atom in nine of ten, but about one magnetic run in fifty ended in another state."}, "notes": ["The moments are spins alone, and a site's is that within a sphere whose radius is about 0.4 of its atom's shortest bond.", "A label such as Zr2 counts that element's sites, in the structure's order.", "r²SCAN puts the magnetic metals Cr, Fe and Co too low in energy beside many of their compounds, so one that has been made can seem unstable, most of all where that element is among its competing phases.", "Plain r²SCAN's moments in the antiferromagnetic metals that we tested were about right where the measured ones are large, but 1 to 2 μB too high where those are about 2 μB or less. Plain r²SCAN also gives moments, small or large, to many metals that have no magnetic order."], "caution": "Some of these results are doubtful; see the notes after them.", "values": {"magnetic_order": "antiferromagnetic", "kind_of_order_is_decided_in_this_method": true, "net_moment_μB_per_formula_unit": 0.0, "site_moments_μB": {"Zr2": [0.03, -0.03], "Fe": [1.44, -1.44], "P2": [0.03, -0.03]}, "list_of_orders": [{"order": "parallel spins (1.8 μB on Fe)", "energy_meV_per_magnetic_atom": 0}, {"order": "spins opposed in none of the Fe–Fe pairs at 3.88 Å and half at 6.22 Å (1.8 μB on Fe)", "energy_meV_per_magnetic_atom": 3.9}, {"order": "spins opposed in none of the Fe–Fe pairs at 3.88 Å and all at 6.22 Å (1.8 μB on Fe)", "energy_meV_per_magnetic_atom": 17.4}, {"order": "spins opposed in 2/3 of the Fe–Fe pairs at 3.88 Å and none at 6.22 Å", "energy_meV_per_magnetic_atom": 28}, {"order": "the ground state's order (spins opposed in 2/3 of the Fe–Fe pairs at 3.88 Å and half at 6.22 Å)", "energy_meV_per_magnetic_atom": 38}]}, "structure": {"cell": {"a": 6.683, "b": 3.889, "c": 12.445, "beta": 90.12}, "sites": [["Zr", "4i", 0.3321, 0, 0.3857], ["Zr", "4i", 0.3344, 0, 0.115], ["Fe", "4i", 0.0043, 0, 0.2277], ["P", "2a", 0, 0, 0], ["P", "2c", 0, 0, 0.5], ["P", "4i", 0.3325, 0, 0.7476]], "relaxed_in": "r²SCAN", "starting_structure": "a guess, made by putting other elements into another crystal's structure, and relaxing or resizing it with learned potentials"}, "ground_state": {"method": "r²SCAN", "program": "dft", "energy_above_hull_meV_per_atom": 79}, "notes_on_the_results": {"notes": ["By their coarse meshes of k-points, the list's energies can be several meV off.", "The crystal's relaxation began in space group P6_3/mmc with 10 atoms in the primitive cell, and didn't keep that symmetry.", "Spins are opposed in all of the Fe–Fe pairs at 3.87 Å and in none at 3.89 Å.", "This is the lowest state found from 14 collinear starts. The list's distances and energies, per Fe, are from rougher runs with fewer k-points, on the structure relaxed from parallel spins. With the two compared states relaxed and with the full k-points, this state lies 125 meV per Fe below parallel spins. The list leaves out further states, from +34 up.", "This order ends lower than in the list, after a relaxation that shifts atoms by up to 0.28 Å."]}}